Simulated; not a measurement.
{"formula": "NbSbO5", "space_group": "C2/c", "property": "refractive index and optical absorption", "method": {"name": "r²SCAN by independent particles, moved to HSE06's gap, without excitons, local fields, phonons or spin–orbit coupling", "program": "dft", "known_error": "In our tests on 54 crystals with direct gaps over 1.2 eV, it missed the refractive index measured below the gap by 3% on average, while Abbe numbers were about a quarter too high, and absorption near the edge was often only half the measured."}, "notes": ["If p, d or f levels of Sb form a band edge, spin–orbit coupling mixes them, which can brighten a weak or forbidden transition, though not one that parity forbids, and can shrink the spread between polarisations.", "The onsets share the error of HSE06's gap. In our tests on 25 oxides of early transition metals to which it gave 2 to 4 eV, HSE06 missed the measured gap, mostly an edge of absorption, by 0.4 eV on average, and was usually too wide.", "Coordinates of k are in the reciprocal axes of the conventional cell.", "The remaining notes are on the crystal's structure and ground state.", "The gap in r²SCAN is typically 20 to 30% too narrow, by our tests."], "caution": "The crystal's structure or ground state is in some doubt; see the notes after the results.", "structure": {"cell": {"a": 8.438, "b": 6.194, "c": 7.24, "beta": 115.18}, "sites": [["Nb", "4e", 0, 0.4706, 0.25], ["Sb", "4a", 0, 0, 0], ["O", "4e", 0, 0.1238, 0.25], ["O", "8f", 0.0139, 0.3111, 0.9551], ["O", "8f", 0.2472, 0.4673, 0.3657]], "relaxed_in": "r²SCAN", "starting_structure": "a calculated one from the Alexandria database"}, "values": {"refractive_index_at_long_wavelengths": 2.11, "electronic_permittivity": 4.47, "refractive_index_at_589_nm": 2.17, "refractive_index_at_589_nm_by_polarisation": {"along c": 2.05, "along b": 2.11, "perpendicular to the bc plane": 2.34}, "birefringence_at_long_wavelengths": 0.25, "birefringence_at_589_nm": 0.282, "abbe_number": 27, "onset_of_direct_absorption_at_1_per_μm_eV": 4.67, "onset_above_band_gap_eV": 0.84, "onset_of_direct_absorption_at_10_per_μm_eV": 5.2, "direct_absorption_at_589_nm_per_μm": 0, "efficiency_of_an_ideal_solar_cell_0.5_μm_thick_by_direct_absorption_percent": 0.0}, "ground_state": {"method": "r²SCAN", "program": "dft", "energy_above_hull_meV_per_atom": 23, "magnetic_order": "none"}, "notes_on_the_results": {"notes": ["Every transition is moved up by 1.13 eV, which makes the least direct gap 4.22 eV, as in HSE06. The band gap in HSE06 is 3.83 eV, and without phonons nothing is absorbed between the two.", "The transition across r²SCAN's least direct gap, at a point near k = (0, 0.21, 0), is forbidden or nearly so: its Kane energy 2|p|²/m is under 0.01 eV. The first transition at that point whose mean Kane energy is 1 eV or more lies 1.30 eV higher.", "Direct absorption that is under 1 per μm, but can still matter in a thick piece, begins at the least direct gap of 4.22 eV.", "Some polarisation reaches 1 per μm at 4.39 eV, and at 4.78 eV all of them do, a spread of 0.38 eV. The first polarisation lies nearly perpendicular to the bc plane and the last at 5° from c, 77° apart.", "Up to 11 eV, the mean ε₂, smoothed, has a peak of 10 at 6.2 eV.", "The remaining notes are on the crystal's structure and ground state.", "The crystal lies 23 meV per atom above another structure of this formula, one from our own calculations in space group P-1."]}, "run_times": {"this_property": ["HSE06 single point with band energies (14 atoms, 75 k-points, bands at 9 k-points): 27 s on 16 vCPUs (Intel Xeon).", "r²SCAN single point with independent-particle optics, 2 runs (14 atoms, 128 k-points): 18 s (1 k-point for the optics, 32 empty bands) and 9.2 min (49 empty bands) on 4 vCPUs (AMD EPYC).", "Together these used 45 vCPU-minutes."]}}